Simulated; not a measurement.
{"formula": "Au7GaGe2", "space_group": "Cmmm", "property": "Bader charges", "method": {"name": "r²SCAN, with Bader's analysis of the density", "program": "our DFT code", "known_error": "In our tests on over 100 crystals, our DFT code's and VASP's mean charges of an element differed by 0.01 e in the median, and by about 0.3 e at most, in perchlorates, where our DFT code's match a calculation with all the electrons."}, "notes": ["Sites are numbered by element in the order of the structure's list, and are given only where an element's atoms differ by 0.05 e or more.", "A Bader charge is not an oxidation state: in a salt it's usually smaller, and in an alloy it also counts how the atoms share the space.", "Our own script averages the atoms' charges, and gives any maximum of the density on a bond between two like atoms of a non-metal or metalloid to those atoms.", "Electrons between the atoms, as in an electride, count as an atom's unless the density has a maximum there.", "The values leave out spin–orbit coupling."], "values": {"mean_charges_e": {"Au": -0.29, "Ga": 0.78, "Ge": 0.62}, "charges_of_unlike_sites_e": {"Au1": -0.14, "Au2": -0.26, "Au3": -0.34}, "mean_basin_volumes_Å3": {"Au": 21.6, "Ga": 12.3, "Ge": 15.7}}, "structure": {"cell": {"a": 7.374, "b": 16.217, "c": 3.263}, "sites": [["Au", "2a", 0, 0, 0], ["Au", "4j", 0, 0.2775, 0.5], ["Au", "8p", 0.1873, 0.3992, 0], ["Ga", "2c", 0.5, 0, 0.5], ["Ge", "4i", 0, 0.1623, 0]], "relaxed_in": "r²SCAN", "starting_structure": "a calculated one from the Alexandria database"}, "ground_state": {"method": "r²SCAN", "program": "our DFT code", "energy_above_hull_meV_per_atom": 61, "magnetic_order": "none"}, "run_times": {"this_property": ["Our DFT code, r²SCAN single point with Bader charges (10 atoms, 440 k-points): 38 s on 4 vCPUs (AMD EPYC)."]}}